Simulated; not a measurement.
{"series": "Core levels after a step on hydroxylated α-Al₂O₃(0001), with 15.3 bridging OH per nm²: AlL₃ binds at O–H and loses L as HL", "what_changes": "the ligand L", "about": "These values are gathered from the members' own records, and the series may have further members that aren't given here. A pair of members is compared in the methods that have both. The methods disagree on it if two put it in opposite orders, each by more than any stated margin, and it's otherwise too close to tell if one is within that margin. Signs are counted likewise. A percentage is null where the mean size is within the margin. Agreement between methods doesn't show that they're right.", "quantities": [{"quantity": "Al 2p3/2 binding energy from the clean face's vacuum level, in eV", "methods_and_checks": ["Plane-wave PAW DFT in VASP 6.6.1, as the difference of total energies with and without a core hole, corrected on a surface for the hole's periodic images. Each functional takes the same structure, which r²SCAN+rVV10 in our DFT code relaxed, mostly from a learned potential's proposal. Each element's binding energies are tied to one measured line, so the functionals' agreement on their size shows little, and it's their changes between members that test them. The runs have a frozen core, and on our test molecules r²SCAN's 2p shifts of Al, Si, P and S were on average 6 to 7% larger than all-electron PySCF's, by up to 0.6 eV, and some metals' were off by as large a share or more. A small shift whose initial- and final-state parts nearly cancel can be off by a larger one. A member with unlike atoms of an element gives the sort that its note names. Unless the quantity names an element, that atom can be of another element from one member to the next, as the one that binds comes first. Outside metals each face has its own zero, its vacuum level, so a change of binding energy between faces includes that of their potentials, and spectra wouldn't show it as it stands. Members can differ in their site and coverage, and their own records have the known errors."], "members": [{"member": "Br (monomer)", "note": "2p3/2 of Al in AlBr2, bonded to 2 Br, and to 3 O of the surface; its sort is unchecked against measurements", "r²SCAN": 78.64, "HSE06": 78.58, "PBEsol": 78.4}, {"member": "Cl (monomer)", "note": "2p3/2 of Al in AlCl2, bonded to 2 Cl, and to 3 O of the surface; its sort is unchecked against measurements", "r²SCAN": 78.68, "HSE06": 78.61, "PBEsol": 78.43}, {"member": "Et (monomer)", "note": "2p3/2 of Al in C4H10Al, bonded to 2 C, and to 2 O of the surface; its sort is unchecked against measurements", "r²SCAN": 77.04, "HSE06": 76.97, "PBEsol": 76.94}, {"member": "Me (monomer)", "note": "2p3/2 of Al in C2H6Al, bonded to 2 C, and to 2 O of the surface; its sort is unchecked against measurements", "r²SCAN": 77.27, "HSE06": 77.2, "PBEsol": 77.17}, {"member": "OiPr (monomer)", "note": "2p3/2 of Al in C6H14AlO2, bonded to 2 O, and to 3 O of the surface; its own record has a doubt; its sort is unchecked against measurements", "r²SCAN": 77.89, "HSE06": 77.83, "PBEsol": 77.7}], "agreement": {"margin": 0.1, "all methods": {"on_each_member's_sign": {"agree": 5, "disagree": 0}, "on_each_pair's_order": {"agree": 9, "disagree": 0, "too_close_to_tell": 1}}, "HSE06 against r²SCAN": {"on_each_member's_sign": {"agree": 5, "disagree": 0}, "on_each_pair's_order": {"agree": 9, "disagree": 0, "too_close_to_tell": 1}, "mean_difference": -0.066, "mean_absolute_difference_as_percent_of_the_mean_size": 0.1, "mean_absolute_difference_in_changes_between_members_as_percent_of_their_mean_size": 0.6}, "PBEsol against r²SCAN": {"on_each_member's_sign": {"agree": 5, "disagree": 0}, "on_each_pair's_order": {"agree": 9, "disagree": 0, "too_close_to_tell": 1}, "mean_difference": -0.176, "mean_absolute_difference_as_percent_of_the_mean_size": 0.2, "mean_absolute_difference_in_changes_between_members_as_percent_of_their_mean_size": 9.5}}}, {"quantity": "shift from the substrate's own line, of a surface atom that the species has changed, in eV", "methods_and_checks": ["Plane-wave PAW DFT in VASP 6.6.1, as the difference of total energies with and without a core hole, corrected on a surface for the hole's periodic images. Each functional takes the same structure, which r²SCAN+rVV10 in our DFT code relaxed, mostly from a learned potential's proposal. Each element's binding energies are tied to one measured line, so the functionals' agreement on their size shows little, and it's their changes between members that test them. The runs have a frozen core, and on our test molecules r²SCAN's 2p shifts of Al, Si, P and S were on average 6 to 7% larger than all-electron PySCF's, by up to 0.6 eV, and some metals' were off by as large a share or more. A small shift whose initial- and final-state parts nearly cancel can be off by a larger one. A member with unlike atoms of an element gives the sort that its note names. Unless the quantity names an element, that atom can be of another element from one member to the next, as the one that binds comes first. Outside metals each face has its own zero, its vacuum level, so a change of binding energy between faces includes that of their potentials, and spectra wouldn't show it as it stands. Members can differ in their site and coverage, and their own records have the known errors."], "members": [{"member": "Br (monomer)", "note": "1s of surface O bonded to 2 Al, and to Al of the species; its sort is unchecked against measurements", "r²SCAN": -0.12, "HSE06": -0.13, "PBEsol": -0.13}, {"member": "Cl (monomer)", "note": "1s of surface O bonded to 2 Al, and to Al of the species; its sort is unchecked against measurements", "r²SCAN": -0.12, "HSE06": -0.13, "PBEsol": -0.13}, {"member": "Et (monomer)", "note": "1s of surface O bonded to 2 Al, and to Al of the species; its sort is unchecked against measurements", "r²SCAN": -0.19, "HSE06": -0.19, "PBEsol": -0.2}, {"member": "Me (monomer)", "note": "1s of surface O bonded to 2 Al, and to Al of the species; its sort is unchecked against measurements", "r²SCAN": -0.11, "HSE06": -0.11, "PBEsol": -0.11}, {"member": "OiPr (monomer)", "note": "1s of surface O bonded to 2 Al, and to Al of the species; its own record has a doubt; its sort is unchecked against measurements", "r²SCAN": -0.34, "HSE06": -0.35, "PBEsol": -0.33}], "agreement": {"margin": 0.1, "all methods": {"on_each_member's_sign": {"agree": 5, "disagree": 0}, "on_each_pair's_order": {"agree": 4, "disagree": 0, "too_close_to_tell": 6}}, "HSE06 against r²SCAN": {"on_each_member's_sign": {"agree": 5, "disagree": 0}, "on_each_pair's_order": {"agree": 4, "disagree": 0, "too_close_to_tell": 6}, "mean_difference": -0.006, "mean_absolute_difference_as_percent_of_the_mean_size": 3.4, "mean_absolute_difference_in_changes_between_members_as_percent_of_their_mean_size": 5.7}, "PBEsol against r²SCAN": {"on_each_member's_sign": {"agree": 5, "disagree": 0}, "on_each_pair's_order": {"agree": 4, "disagree": 0, "too_close_to_tell": 6}, "mean_difference": -0.004, "mean_absolute_difference_as_percent_of_the_mean_size": 4.5, "mean_absolute_difference_in_changes_between_members_as_percent_of_their_mean_size": 9.4}}}, {"quantity": "C 1s binding energy from the clean face's vacuum level, in eV", "methods_and_checks": ["Plane-wave PAW DFT in VASP 6.6.1, as the difference of total energies with and without a core hole, corrected on a surface for the hole's periodic images. Each functional takes the same structure, which r²SCAN+rVV10 in our DFT code relaxed, mostly from a learned potential's proposal. Each element's binding energies are tied to one measured line, so the functionals' agreement on their size shows little, and it's their changes between members that test them. The runs have a frozen core, and on our test molecules r²SCAN's 2p shifts of Al, Si, P and S were on average 6 to 7% larger than all-electron PySCF's, by up to 0.6 eV, and some metals' were off by as large a share or more. A small shift whose initial- and final-state parts nearly cancel can be off by a larger one. A member with unlike atoms of an element gives the sort that its note names. Unless the quantity names an element, that atom can be of another element from one member to the next, as the one that binds comes first. Outside metals each face has its own zero, its vacuum level, so a change of binding energy between faces includes that of their potentials, and spectra wouldn't show it as it stands. Members can differ in their site and coverage, and their own records have the known errors."], "members": [{"member": "Et (monomer)", "note": "1s of C in C4H10Al, bonded to 2 H, C and Al; its sort is unchecked against measurements", "r²SCAN": 287.6, "HSE06": 287.64, "PBEsol": 287.74}, {"member": "Me (monomer)", "note": "1s of C in C2H6Al, bonded to 3 H and Al; its sort is unchecked against measurements", "r²SCAN": 287.47, "HSE06": 287.49, "PBEsol": 287.57}, {"member": "OiPr (monomer)", "note": "1s of C in C6H14AlO2, bonded to H, O and 2 C; its own record has a doubt; its sort is unchecked against measurements", "r²SCAN": 290.18, "HSE06": 290.2, "PBEsol": 290.24}], "agreement": {"margin": 0.1, "all methods": {"on_each_member's_sign": {"agree": 3, "disagree": 0}, "on_each_pair's_order": {"agree": 3, "disagree": 0}}, "HSE06 against r²SCAN": {"on_each_member's_sign": {"agree": 3, "disagree": 0}, "on_each_pair's_order": {"agree": 3, "disagree": 0}, "mean_difference": 0.0267, "mean_absolute_difference_as_percent_of_the_mean_size": 0.0, "mean_absolute_difference_in_changes_between_members_as_percent_of_their_mean_size": 0.7}, "PBEsol against r²SCAN": {"on_each_member's_sign": {"agree": 3, "disagree": 0}, "on_each_pair's_order": {"agree": 3, "disagree": 0}, "mean_difference": 0.1, "mean_absolute_difference_as_percent_of_the_mean_size": 0.0, "mean_absolute_difference_in_changes_between_members_as_percent_of_their_mean_size": 3.0}}}]}